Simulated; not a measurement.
{"formula": "Li3PO4", "space_group": "Pmn2_1", "property": "elastic stiffness", "method": {"name": "r²SCAN, from the stresses under strains of about 1% with the atoms relaxed, at 0 K", "program": "dft", "known_error": "In our tests of r²SCAN on semiconductors and insulators without moments, the bulk modulus was typically 6% from the measured one (167 crystals), and the shear modulus 4%, mostly too high (57)."}, "notes": ["The constants are the independent ones, in Voigt's notation, with x along a and y in the plane of a and b.", "The first three moduli are a polycrystal's, as Hill's means of Reuss's and Voigt's bounds, and they give the sound speeds and the Debye temperature. The hydrostatic bulk modulus is a single crystal's, in the limit of zero pressure. The minimum conductivity is Cahill's estimate of what vibrations alone would carry in the same solid fully disordered, at high temperature, and isn't the crystal's.", "An elastically stable crystal can still have unstable vibrations.", "The remaining notes are on the crystal's structure and ground state.", "The gap in r²SCAN is typically 20 to 30% too narrow, by our tests."], "structure": {"cell": {"a": 6.086, "b": 5.213, "c": 4.83}, "sites": [["Li", "2a", 0, 0.1581, 0], ["Li", "4b", 0.2473, 0.3272, 0.5009], ["P", "2a", 0, 0.8254, 0.509], ["O", "2a", 0, 0.1065, 0.4072], ["O", "2a", 0, 0.8198, 0.8285], ["O", "4b", 0.2082, 0.6865, 0.4026]], "relaxed_in": "r²SCAN", "starting_structure": "a measured one from the Crystallography Open Database"}, "values": {"bulk_modulus_GPa": 77.2, "shear_modulus_GPa": 45.8, "young_modulus_GPa": 115, "poisson_ratio": 0.25, "elastically_stable": true, "elastic_constants_GPa": {"C11": 134, "C12": 57.4, "C13": 44.0, "C22": 139, "C23": 36.8, "C33": 145, "C44": 40.5, "C55": 51.3, "C66": 45.6}, "density_g_per_cm3": 2.51, "hydrostatic_bulk_modulus_GPa": 77.2, "bulk_modulus_bounds_GPa": [77.2, 77.2], "shear_modulus_bounds_GPa": [45.4, 46.2], "universal_anisotropy_index": 0.09, "bulk_over_shear_modulus": 1.69, "young_moduli_along_x_y_z_GPa": [105, 112, 128], "linear_compressibilities_along_x_y_z_per_TPa": [4.13, 4.27, 4.56], "longitudinal_sound_speed_km_per_s": 7.42, "transverse_sound_speed_km_per_s": 4.27, "mean_sound_speed_km_per_s": 4.74, "debye_temperature_K": 665, "minimum_lattice_thermal_conductivity_W_per_m_K": 2.0}, "measured": ["Measured: density 2.46 g/cm³ (lithiophosphate, measured specific gravity).", "Measured: density 2.471 g/cm³ (β, powder, X-ray density, XRD Rietveld refinement).", "Measured: density 2.48 g/cm³ (lithiophosphate, X-ray)."], "ground_state": {"method": "r²SCAN", "program": "dft", "energy_above_hull_meV_per_atom": 0, "magnetic_order": "none"}, "run_times": {"this_property": ["r²SCAN relaxation in a fixed cell for the elastic constants, 6 runs (16 atoms, 120 k-points): from 14 s to 48 s (both of those: 5 steps) on 4 vCPUs, summing to 2.8 min.", "r²SCAN relaxation in a fixed cell for the elastic constants (16 atoms, 120 k-points, 5 steps): 20 s on 16 vCPUs (Intel Xeon).", "Together these used 17 vCPU-minutes."]}}